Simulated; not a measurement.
{"material": "amorphous SiO₂/largely crystalline HfO₂ with an oxide layer of 50% Lu and 50% Nb, at 3.6×10¹⁴ cations/cm²", "family": "thinner and thicker dipole layers between amorphous silica and largely crystalline hafnia", "design": {"dopant": "Lu", "codopant": "Nb", "share": 50, "cations": 4}, "added_cations_1e14_per_cm2": {"Lu": 1.81, "Nb": 1.81}, "method": "Learned potentials made this structure. NEP89 quenched the two films, and PET-MAD relaxed them, and then, with every mass set to 25 u, melted the middle of the stack at 5000 K, held it at 3200 K for 4.5 ps, cooled it to 1400 K in 9 ps and then to 100 K, and relaxed it. r²SCAN at 500 eV (PAW, Γ point, dipole correction) then relaxed it for up to 12 steps, towards 0.12 eV/Å. Atoms tagged 0 stayed where the potentials put them, and those tagged 2 moved as one body. The undoped stacks' and crystalline oxides' values were calculated beforehand in the DFT code, with the same PAW files. A threshold shift is the vacuum step of a blank, which is the same stack with a layer of HfO₂, less this stack's. The blank's layer has as many cations as this one. What HSE06 adds to the blank is taken from a blank with eight. No cell was tested for whether bonds still join the silica to the hafnia.", "check_against_measurements": "At this dose the method failed its check. With La, Al and Y, mean shifts from the blank were 0.165 V off, where predicting no shift gives 0.166, though the three came out in the measured order. From the stack with no layer, which wasn't the check's zero, they were 0.05 V off. The measured values were interpolated or scaled from other doses, and the other elements and quantities are unchecked at this one. No measured shift was compared for Lu. No measured shift was compared for Nb.", "limits": "There is no silicon channel, gate metal or fixed charge, and the layer was put at the interface by hand. The potentials have no explicit long-range electrostatics. PET-MAD's energies favour large dipoles more than r²SCAN's do, so it probably exaggerates differences between layers. The slab's free faces can set its gap. The melt's height is fixed by an assumed volume for each oxide, which the added thickness mostly repeats.", "note": "This is one small glass. Its step scatters from glass to glass by 0.6 to 1.2 V, depending on the layer, so only the mean of many is a prediction. A state's shares are as the DFT code divides it among the atoms, and another division would give other shares.", "zero_of_the_shifts": "The blank only adds HfO₂ to HfO₂, which should shift nothing, yet its vacuum step lies 0.21 ± 0.05 V from that of the stack with no layer, for an unknown cause. So the zero of these shifts is unsure by about that much, and those from the blank were mostly more negative than the measured ones. This layer's mean shift is negative from the blank and positive from the stack with no layer, so the calculation doesn't show which way it moves a threshold.", "threshold_shift_of_all_cells_V": {"mean": -0.045, "standard_error": 0.076, "cells": 127, "mean_from_the_stack_with_no_layer": 0.175}, "r2SCAN": {"vacuum_step_hafnia_less_silica_eV": -1.129, "slab_gap_eV": 3.654, "highest_filled_state_shares": {"O": 0.95, "Si": 0.0, "Hf": 0.04, "Lu": 0.01, "Nb": 0.0}, "lowest_empty_state_shares": {"O": 0.33, "Si": 0.02, "Hf": 0.05, "Lu": 0.0, "Nb": 0.6}, "threshold_shift_V": 0.47, "largest_force_left_eV_per_angstrom": 0.054, "dopants": {"Lu": {"effective_coordination_number": 4.87, "oxygen_bond_angstrom": 2.186, "share_of_its_oxygens_on_Si": 0.4, "share_of_its_oxygens_on_Hf": 0.6}, "Nb": {"effective_coordination_number": 4.44, "oxygen_bond_angstrom": 1.907, "share_of_its_oxygens_on_Si": 0.4, "share_of_its_oxygens_on_Hf": 0.6}}, "Si_O_Si_bridges": 43, "oxygens_on_one_Si": 10, "O_O_bonds": 0}, "structure_from_the_learned_potentials": {"cell_angstrom": [10.5, 10.5, 28.0], "elements": "O O Si O O Si O O O O Si Si O Si O O Si Si Si O Si O O O Si Si O O O O Si Si O O O O Si O O O O O Si O Si Si O Si O O O O Si O O O O O O O O Si O Si Si Si O O Si O O O O O Hf O O O O O O Hf Hf Hf Hf O Hf Hf O O O O O O O Hf O Hf O O O O O O Hf O Hf Hf O O Hf O Hf O O O O O Hf Hf Hf O O Hf O O O Hf O O O Hf Hf O O Hf O O O O Hf Hf O O Lu O O Nb O O Lu O Nb O O O", "tags": "100111001101111001110010100101000110100000010100001100010110011111110101211221212111122111112222212112211222112221221111111122221112212212112222111111111111", "positions_angstrom": [[10.108, 5.549, 10.89], [4.109, 6.675, 7.413], [1.584, 4.051, 7.936], [0.96, 7.708, 13.188], [7.495, 5.702, 10.893], [1.009, 4.691, 10.908], [2.352, 7.379, 5.66], [8.678, 5.124, 7.553], [3.378, 7.679, 12.697], [8.876, 3.292, 9.644], [1.629, 8.667, 6.38], [8.764, 5.391, 11.818], [1.771, 8.036, 10.596], [1.373, 9.144, 9.47], [9.313, 9.309, 12.163], [1.655, 8.47, 8.007], [7.398, 9.168, 8.469], [3.786, 0.032, 15.527], [9.173, 10.106, 10.743], [6.658, 2.662, 18.42], [3.836, 0.393, 6.238], [2.869, 3.189, 7.468], [5.045, 9.59, 15.161], [0.127, 3.354, 7.772], [4.982, 7.57, 12.484], [7.943, 5.652, 6.189], [7.91, 9.407, 5.369], [10.345, 9.598, 9.764], [6.96, 10.434, 7.549], [4.615, 10.158, 10.182], [5.672, 6.67, 7.833], [6.789, 10.482, 5.928], [5.194, 10.15, 5.688], [2.128, 0.067, 9.553], [3.214, 0.098, 12.413], [5.534, 3.272, 6.594], [1.981, 7.264, 12.004], [0.074, 8.82, 5.892], [6.182, 8.06, 8.528], [6.534, 6.389, 6.501], [7.602, 4.289, 5.317], [2.514, 9.981, 5.986], [3.943, 3.288, 6.239], [3.767, 2.145, 10.039], [9.007, 8.393, 6.095], [4.695, 10.422, 11.801], [3.984, 0.674, 7.843], [2.973, 6.073, 6.407], [8.116, 2.613, 7.22], [3.692, 1.853, 5.484], [0.524, 3.167, 11.387], [1.733, 4.461, 9.502], [9.042, 3.619, 8.068], [3.614, 4.779, 5.584], [7.008, 1.477, 5.284], [5.166, 6.632, 11.162], [8.846, 6.849, 5.542], [3.357, 3.078, 12.484], [8.679, 3.776, 12.186], [8.65, 8.45, 7.693], [5.913, 5.393, 8.801], [3.625, 0.667, 9.392], [9.25, 1.19, 11.173], [9.426, 2.797, 11.096], [4.498, 2.694, 11.412], [5.968, 5.392, 10.462], [8.862, 6.467, 13.051], [5.438, 3.967, 11.006], [7.038, 2.917, 6.054], [7.815, 9.706, 9.945], [1.665, 5.462, 7.158], [5.422, 1.41, 11.938], [0.409, 5.982, 22.71], [5.586, 6.885, 13.838], [2.734, 4.083, 18.631], [8.049, 7.723, 20.701], [5.328, 0.728, 20.896], [6.284, 7.52, 16.63], [8.093, 2.472, 22.656], [3.532, 5.972, 19.002], [0.403, 2.482, 22.715], [6.732, 9.477, 16.077], [2.86, 7.882, 18.544], [10.066, 6.04, 17.097], [1.882, 7.748, 15.219], [0.402, 9.485, 22.716], [6.801, 4.223, 22.283], [7.621, 7.624, 18.61], [6.851, 9.478, 18.202], [3.956, 9.446, 19.109], [6.721, 5.867, 18.688], [5.583, 4.841, 16.049], [8.049, 4.221, 20.698], [8.093, 9.468, 22.661], [5.328, 4.228, 20.893], [1.551, 7.733, 22.287], [0.078, 0.73, 20.899], [2.563, 0.657, 18.609], [2.799, 7.739, 20.7], [1.407, 2.468, 18.682], [9.181, 0.699, 17.021], [8.049, 0.72, 20.703], [5.328, 7.731, 20.895], [9.237, 9.512, 19.065], [1.898, 4.509, 15.556], [0.076, 7.733, 20.9], [4.213, 2.478, 21.182], [6.799, 7.723, 22.286], [3.895, 1.519, 14.865], [3.581, 7.632, 16.627], [1.549, 0.733, 22.29], [8.098, 5.967, 22.656], [9.464, 2.477, 21.184], [3.976, 2.465, 18.99], [5.652, 2.476, 22.71], [2.844, 9.484, 22.66], [3.101, 6.004, 14.86], [0.946, 2.79, 15.267], [7.847, 4.25, 18.627], [10.43, 9.45, 17.446], [10.498, 2.328, 17.221], [8.929, 7.761, 17.078], [2.46, 9.716, 15.09], [7.75, 0.857, 18.444], [2.8, 4.231, 20.697], [2.85, 5.983, 22.651], [2.847, 2.486, 22.659], [9.466, 5.977, 21.184], [1.11, 7.6, 17.241], [1.96, 5.634, 11.823], [1.15, 4.754, 17.468], [9.462, 9.48, 21.187], [6.798, 0.723, 22.287], [6.631, 0.919, 16.588], [5.656, 5.976, 22.707], [4.216, 5.98, 21.178], [7.942, 8.902, 14.548], [0.078, 4.228, 20.899], [9.206, 2.45, 18.98], [1.454, 9.426, 18.838], [1.554, 4.23, 22.285], [4.212, 9.48, 21.186], [5.651, 9.476, 22.714], [2.799, 0.737, 20.704], [5.088, 2.447, 16.893], [3.868, 0.543, 17.087], [1.111, 0.617, 17.081], [9.418, 8.224, 13.694], [9.069, 4.243, 16.981], [9.313, 6.003, 19.042], [2.34, 1.619, 13.498], [3.358, 3.782, 16.735], [5.019, 6.473, 15.64], [0.493, 5.994, 15.274], [5.519, 9.101, 12.329], [10.474, 8.788, 15.212]]}, "structure_after_r2SCAN": {"cell_angstrom": [10.5, 10.5, 28.0], "elements": "O O Si O O Si O O O O Si Si O Si O O Si Si Si O Si O O O Si Si O O O O Si Si O O O O Si O O O O O Si O Si Si O Si O O O O Si O O O O O O O O Si O Si Si Si O O Si O O O O O Hf O O O O O O Hf Hf Hf Hf O Hf Hf O O O O O O O Hf O Hf O O O O O O Hf O Hf Hf O O Hf O Hf O O O O O Hf Hf Hf O O Hf O O O Hf O O O Hf Hf O O Hf O O O O Hf Hf O O Lu O O Nb O O Lu O Nb O O O", "tags": "100111001101111001110010100101000110100000010100001100010110011111110101211221212111122111112222212112211222112221221111111122221112212212112222111111111111", "positions_angstrom": [[10.111, 5.47, 10.882], [4.109, 6.675, 7.413], [1.584, 4.051, 7.936], [0.963, 7.558, 13.066], [7.486, 5.617, 10.889], [1.017, 4.624, 10.887], [2.352, 7.379, 5.66], [8.678, 5.124, 7.553], [3.402, 7.567, 12.694], [8.878, 3.247, 9.634], [1.629, 8.667, 6.38], [8.759, 5.282, 11.796], [1.832, 7.969, 10.539], [1.407, 9.117, 9.469], [9.391, 9.227, 12.108], [1.655, 8.47, 8.007], [7.398, 9.168, 8.469], [3.783, -0.275, 15.334], [9.21, 10.05, 10.719], [6.672, 2.349, 18.198], [3.836, 0.393, 6.238], [2.869, 3.189, 7.468], [5.028, 9.287, 14.929], [0.127, 3.354, 7.772], [5.005, 7.459, 12.421], [7.943, 5.652, 6.189], [7.91, 9.407, 5.369], [10.38, 9.574, 9.731], [6.96, 10.434, 7.549], [4.722, 10.12, 10.102], [5.672, 6.67, 7.833], [6.789, 10.482, 5.928], [5.194, 10.15, 5.688], [2.18, 0.022, 9.587], [3.261, -0.092, 12.274], [5.534, 3.272, 6.594], [2.036, 7.17, 11.923], [0.074, 8.82, 5.892], [6.182, 8.06, 8.528], [6.534, 6.389, 6.501], [7.602, 4.289, 5.317], [2.514, 9.981, 5.986], [3.943, 3.288, 6.239], [3.799, 2.09, 10.055], [9.007, 8.393, 6.095], [4.771, 10.309, 11.73], [3.984, 0.674, 7.843], [2.973, 6.073, 6.407], [8.116, 2.613, 7.22], [3.692, 1.853, 5.484], [0.543, 3.1, 11.351], [1.752, 4.431, 9.491], [9.042, 3.619, 8.068], [3.614, 4.779, 5.584], [7.008, 1.477, 5.284], [5.122, 6.559, 11.072], [8.846, 6.849, 5.542], [3.369, 2.94, 12.512], [8.692, 3.677, 12.175], [8.65, 8.45, 7.693], [5.913, 5.393, 8.801], [3.67, 0.621, 9.394], [9.285, 1.125, 11.159], [9.444, 2.727, 11.07], [4.53, 2.605, 11.435], [5.96, 5.316, 10.444], [8.857, 6.322, 13.046], [5.448, 3.894, 11.02], [7.038, 2.917, 6.054], [7.835, 9.686, 9.942], [1.665, 5.462, 7.158], [5.452, 1.313, 11.939], [0.382, 5.62, 22.478], [5.651, 6.673, 13.69], [2.734, 3.742, 18.4], [8.022, 7.361, 20.469], [5.302, 0.366, 20.664], [6.315, 7.199, 16.436], [8.067, 2.109, 22.424], [3.539, 5.617, 18.782], [0.377, 2.12, 22.483], [6.688, 9.183, 15.89], [2.863, 7.532, 18.333], [10.088, 5.691, 16.847], [1.943, 7.438, 15.053], [0.375, 9.123, 22.484], [6.774, 3.86, 22.051], [7.648, 7.298, 18.37], [6.851, 9.16, 17.994], [3.953, 9.092, 18.881], [6.75, 5.531, 18.454], [5.642, 4.496, 15.825], [8.022, 3.858, 20.466], [8.066, 9.106, 22.43], [5.301, 3.866, 20.661], [1.524, 7.371, 22.055], [0.052, 0.368, 20.667], [2.57, 0.322, 18.383], [2.772, 7.377, 20.468], [1.405, 2.142, 18.462], [9.19, 0.36, 16.827], [8.022, 0.358, 20.471], [5.301, 7.369, 20.663], [9.221, 9.117, 18.844], [1.948, 4.193, 15.315], [0.05, 7.37, 20.668], [4.186, 2.116, 20.95], [6.773, 7.361, 22.054], [3.892, 1.221, 14.699], [3.632, 7.315, 16.433], [1.522, 0.37, 22.058], [8.071, 5.605, 22.424], [9.438, 2.115, 20.953], [3.972, 2.12, 18.757], [5.625, 2.114, 22.478], [2.818, 9.122, 22.429], [3.17, 5.698, 14.678], [0.987, 2.469, 15.03], [7.873, 3.926, 18.392], [10.443, 9.116, 17.245], [10.5, 1.997, 17.016], [8.959, 7.403, 16.842], [2.452, 9.413, 14.935], [7.742, 0.538, 18.229], [2.773, 3.869, 20.465], [2.823, 5.621, 22.419], [2.82, 2.124, 22.427], [9.44, 5.615, 20.952], [1.14, 7.239, 17.044], [2.014, 5.543, 11.763], [1.179, 4.422, 17.22], [9.436, 9.118, 20.956], [6.771, 0.361, 22.056], [6.644, 0.61, 16.376], [5.629, 5.614, 22.475], [4.19, 5.617, 20.947], [7.972, 8.761, 14.405], [0.052, 3.865, 20.667], [9.21, 2.107, 18.759], [1.462, 9.092, 18.615], [1.527, 3.868, 22.053], [4.185, 9.118, 20.954], [5.624, 9.114, 22.482], [2.772, 0.375, 20.472], [5.103, 2.145, 16.666], [3.909, 0.204, 16.893], [1.124, 0.297, 16.873], [9.455, 8.072, 13.596], [9.11, 3.882, 16.736], [9.333, 5.637, 18.799], [2.308, 1.383, 13.366], [3.384, 3.469, 16.508], [5.067, 6.137, 15.454], [0.554, 5.679, 15.036], [5.576, 8.972, 12.234], [10.511, 8.528, 15.109]]}, "run_times": ["melt and quench of 2 cells with the learned potential PET-MAD, 64 runs (156 atoms): 2,317 to 8,830 s each on 4 vCPUs (AMD EPYC, Intel Xeon).", "r²SCAN relaxation, 128 runs (156 atoms): 82 to 700 s each on 16 vCPUs (AMD EPYC, Intel Xeon).", "HSE06 single point, 4 runs (156 atoms): 394 to 645 s each on 16 vCPUs (AMD EPYC, Intel Xeon)."]}